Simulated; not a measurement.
{"step": "Ir(CH2CHCH2)(CO)3* → Ir(CH2CHCH)(CO)3* + H*", "covered_by": "CH2CHCH2*, 4 in the cell, or 2.2 a nm²", "face": "Ir(211)", "about": "Part of a network of reactions for the thermal atomic layer deposition of Ir on itself. The slab was cut from the crystal at rev-vdW-DF2's lattice (a = 3.859 Å), and is 8.5 Å thick, with its lowest 50% of atoms held. It has (111) terraces three atoms wide, between (100) steps. In rev-vdW-DF2's tests of this slab with Cl, CO and an adatom, a finer k-mesh than the energies' moved an energy of adsorption by up to 0.008 eV (0.4%), a wider cell (where the site was the same) by 0.009 eV (0.5%), and more held layers by 0.02 eV (1.2%), where the percentages are of those energies' mean size.", "method": "Plane-wave PAW DFT in our DFT code. rev-vdW-DF2 made the structures and vibrations, from starts that learned potentials proposed, and r²SCAN+rVV10, optB88-vdW and RPBE are single points on those structures. optB88-vdW is close kin to rev-vdW-DF2, so their agreement shows little. RPBE has no dispersion, so it binds large fragments too weakly, to the slab and to each other. A star marks what is adsorbed. Energies are electronic, with no zero-point energy unless they say so. PET-MAD ran with D3 dispersion. The slab is Ir120, with its lowest 60 atoms held, in a cell of 1.82 nm² by 25 Å, with a dipole correction. Its k-mesh is 2×2 shifted for structures and 2×2 shifted for energies, which are extrapolated from a Gaussian smearing of 0.2 eV. Each energy had a search for lower electronic states. rev-vdW-DF2's also tested for a magnet, and the other methods have spin only where it found one. In a bond or a structure the slab's atoms are marked (s) and the layer's (l), and z is from the slab's highest atom under the layer alone. Atoms count as bonded within 1.22 times the sum of their covalent radii plus 0.1 Å, and hollows of different stacking aren't told apart. Wavenumbers are with the slab held still, so by the reduced mass the stretch of a bond to one of its atoms is too low, by up to about half where that atom is much the lighter. The layer is held still too, so the stretch of a heavy atom's bond to one of its light atoms can be several times too low. The layer's copies are spectators, and whatever the equation names is added to them. Every structure has that same count, which stay whole on the slab but are arranged anew, and its energy is taken against the layer alone, as its own search arranged it, which needn't be the lowest way. What is added can squeeze the spectators into the rest of a small cell, which can cost more than on a wide face at this coverage. Only a metal atom that is added, bare or in a complex, may bond to spectators, and not if one of its ligands is their like. Any other bond to one counts as another species, and so as another step. Whether such a layer would form, or last at a process's temperature, isn't tested here. Each reactant and product is at its lowest found, in a cell of its own with the whole layer. But Ir(CH2CHCH2)(CO)3* was sought by landing the free molecule, so a lower form may lie behind a barrier. A path may pass through such a form, and the values still count from the given one.", "the_layer_alone_in_rev-vdW-DF2": {"copies_by_their_bonds": {"C to 1 Ir (×3)": 4}}, "search": "The learned potential PET-MAD began 18 scans and 40 guesses with the bonds half made, tried tops in 64 further arrangements of the spectators, and refined the lowest. DFT tried 1 of its lowest paths, and a lower one may exist. Moves between sites, of the spectators too, are taken to be faster than the step.", "known_errors": ["Against 15 barriers of small molecules on Ru, Rh, Ir and NiAl, derived from measurements (three are those of functionals that match molecular beams, one of them RPBE), the mean absolute error was 0.41 eV (46% of the mean size) in rev-vdW-DF2, 0.50 (55%) in r²SCAN+rVV10, 0.35 (39%) in optB88-vdW and 0.16 (18%) in RPBE. On average rev-vdW-DF2 put the 7 from the gas 0.56 eV (77%) too low, the 5 splittings on the surface 0.29 eV (31%) too low and the 3 recombinations 0.28 eV (22%) too high. In rev-vdW-DF2, 29 differences between them of over 0.2 eV (0.87 on average) were 58% off, and 86% had the right sign. So rev-vdW-DF2 missed our pass mark (0.2 eV and 25%, with differences under 50% off and 85% right in sign). RPBE met it. Trends between faces are barely tested. No measured case had a halogen, a precursor or a large ligand, or was on Mo or a silicide.", "In all 26 whole reactions that were checked against tabulated enthalpies (of metal halides, carbonyls and RuO₄), all four methods put the way from the gaseous precursor to the film too far uphill, by a mean 1.6 to 1.9 eV a molecule (47% to 57% of the mean size). Their spread doesn't show this error, and how it's shared among the steps is unknown.", "That check is of clean faces. Among spectators only two values were checked, water's binding among O on Ru and CO's barrier to burning among O on Rh (with 0.44 of a layer, against the measured 0.5), and the mean absolute error was 0.18 eV (20% of the mean size) in rev-vdW-DF2, 0.33 (37%) in r²SCAN+rVV10, 0.18 (21%) in optB88-vdW and 0.27 (30%) in RPBE. These are too few for a pass.", "A lower arrangement may exist. A fragment that is no step's reactant has seldom had such a start.", "Of 161 random states and tops on covered faces, a search twice as long from another seed found one lower by over 0.1 eV for 29 (18%), by 1.12 eV at most, and only a higher one for 25. It found one for 1 of the 2 that had none.", "In 14 random cases with no spin in the narrower cells, VASP's r²SCAN+rVV10 gave the saddles' heights over their two ends within 0.008 eV of this program's on average (1.0% of their mean size), and 0.04 eV at worst."], "outcome": "The top is a saddle that was converged on DFT's forces, with a negative curvature along its mode. DFT relaxations from its two sides gave the structures before and after it. Those could stop at 0.05 eV/Å, so either may be a shelf and no true minimum.", "top_above_the_reactants_eV": {"covered": {"rev-vdW-DF2": 0.57, "r²SCAN+rVV10": 0.5, "optB88-vdW": 0.64, "RPBE": 0.56, "range": "0.14 eV, 25% of their mean size (0.14 eV without RPBE)"}}, "top_above_the_free_molecule_eV": {"covered": {"rev-vdW-DF2": -2.84, "r²SCAN+rVV10": -3.45, "optB88-vdW": -2.75, "RPBE": -0.16, "range": "3.29 eV, 143% of their mean size (0.70 eV without RPBE)", "signs": "agree"}}, "entrance": "PET-MAD pressed the molecule through the layer onto the slab and lifted it off in several ways, and DFT relaxed only the highest point of the lowest one or two, with the height of its centre held and springs that keep its bonds from stretching far, which can raise it. A point whose layer then moved by over 0.8 Å is passed over, so the easiest way in may be lower. It lay 4.9 Å from the slab, and at -0.26 eV against the free molecule in rev-vdW-DF2. So no clear barrier over the gas was seen, but the potential may hide one further in. The layer moved by up to 0.5 Å in that relaxation, so a point further in may lie higher.", "rates": {"about": "By transition-state theory, at kT/h over the highest in free energy of the top and the two sides, with no tunnelling, diffusion or count of equivalent paths. Where two fragments meet, a constant is per site, and is to be multiplied by both coverages. The adsorbate's atoms vibrate harmonically on a rigid slab, with imaginary modes and those under 50 cm⁻¹ raised to that, which understates the entropy of what is loosely bound. They leave out the layer's own vibrations and the entropy of its arrangements. The products apart have no energy here, so no rise to them is counted.", "°C": [200, 300, 400], "forward": {"rev-vdW-DF2_zero_point_change_to_the_top_eV": -0.11, "rev-vdW-DF2_prefactor_over_the_top_at_300_°C_per_s": "3.3e+12", "log10_rate_constant_per_s": {"rev-vdW-DF2": [7.6, 8.5, 9.1], "r²SCAN+rVV10": [8.3, 9.1, 9.6], "optB88-vdW": [6.8, 7.8, 8.6], "RPBE": [7.6, 8.5, 9.2], "range": [1.5, 1.3, 1.0], "range_without_RPBE": [1.5, 1.3, 1.0]}}, "from_the_gas": {"about": "Of an ideal gas that is trapped at every collision, and then either leaves or takes this step, on 15 sites a nm². It assumes a free way to where the path begins, which may be a ready hole in the layer, so the real chance may be orders of magnitude lower.", "collisions_per_site_and_s_at_10_Pa": [4500.0, 4100.0, 3800.0], "log10_chance_per_collision_if_the_way_in_is_free": {"rev-vdW-DF2": [0.0, 0.0, 0.0], "r²SCAN+rVV10": [0.0, 0.0, 0.0], "optB88-vdW": [0.0, 0.0, 0.0], "RPBE": [-4.6, -5.0, -5.3], "range": [4.6, 5.0, 5.3], "range_without_RPBE": [0.0, 0.0, 0.0]}}}, "in_rev-vdW-DF2": {"apart": {"Ir(CH2CHCH2)(CO)3*": "Ir to 3 Ir; C to 1 Ir (×4)"}, "along_the_path": {"before": {"eV_against_the_top_on_the_structures_mesh": -0.49, "parting_C2–H3_Å": 1.1, "bonded": "Ir to 3 Ir; C to 1 Ir (×4)"}, "top": {"eV_against_the_top_on_the_structures_mesh": 0.0, "parting_C2–H3_Å": 1.52, "bonded": "Ir to 3 Ir; C to 2 Ir; H to 1 Ir; C to 1 Ir (×3)"}, "after": {"eV_against_the_top_on_the_structures_mesh": -0.43, "parting_C2–H3_Å": 2.47, "bonded": "Ir to 3 Ir; C to 2 Ir; H to 1 Ir; C to 1 Ir (×3)"}}, "at_the_top": {"bonds_to_the_slab_Å": {"Ir1–Ir(s)": [2.59, 2.69, 2.89], "C2–Ir(s)": [2.08, 2.17], "H3–Ir(s)": [1.66], "C5–Ir(s)": [2.24], "C10–Ir(s)": [2.13], "C14–Ir(s)": [1.95]}, "own_bonds_Å": {"C2–C5": 1.43, "Ir1–C7": 2.14, "C5–C7": 1.48, "Ir1–C10": 2.0, "C10–O11": 1.19, "Ir1–C12": 1.85, "C12–O13": 1.16, "Ir1–C14": 2.2, "C14–O15": 1.18}, "bader_charge_e": -0.6, "bader_charges_e": {"Ir1": 0.48, "C2": -0.23, "C5": -0.07, "C7": -0.08, "C10": 0.78, "O11": -1.12, "C12": 0.92, "O13": -1.12, "C14": 0.77, "O15": -1.11}, "work_function_eV": {"the_layer_alone": 4.33, "with_it": 4.62}, "wavenumbers_cm-1": "822i 48 59 62 88 101 105 136 144 187 196 236 280 313 345 379 409 433 440 460 474 500 523 543 558 605 642 795 814 892 977 1064 1080 1146 1199 1343 1427 1733 1800 1935 1960 2953 2975 3020 3049", "to_the_nearest_spectators_Å": ["O15–H(l) 2.32", "O11–H(l) 2.50", "O11–H(l) 2.68"], "structure_Å": "Ir1 0.00 0.00 1.83; C2 0.29 3.47 1.59; H3 1.03 4.80 1.57; H4 -0.76 3.44 1.93; C5 1.17 2.56 2.25; H6 2.24 2.77 2.34; C7 0.57 1.56 3.18; H8 -0.34 1.93 3.67; H9 1.27 1.17 3.91; C10 -1.81 0.65 1.30; O11 -2.85 0.99 1.76; C12 -0.54 -1.13 3.19; O13 -0.89 -1.89 4.00; C14 2.13 -0.55 1.90; O15 2.89 -0.62 2.80; Ir(s) -1.00 0.33 -0.64; Ir(s) 1.71 -0.63 -0.01; Ir(s) 0.98 2.07 0.07; Ir(s) 0.51 4.78 -0.01; H(l) 4.61 -1.22 1.37; H(l) -3.45 -1.42 2.10; H(l) -4.98 2.48 2.39"}}, "doubts": ["Some of these results are doubtful; see the notes after them."], "notes_on_the_results": {"doubts": ["On PET-MAD 13 of 56 starts of Ir(CH2CHCH2)(CO)3* broke up, so it may split where it reaches the slab, as most of those starts put it in a ready hole in the layer. Its state is only the lowest that stayed whole.", "In rev-vdW-DF2 2 of 6 starts of Ir(CH2CHCH2)(CO)3* on the clean face didn't stay as they were. The lowest of those became Ir(CH2CHCH2)(CO)* + 2 CO*, 1.50 eV below the given state, which may be short-lived.", "On PET-MAD 45 of 112 starts of Ir(CH2CHCH2)(CO)3* on the clean face broke up, so it may split as it lands. Its state is only the lowest that stayed whole."]}, "run_times": ["a search for a fragment's layers with the learned potential PET-MAD (216 atoms): 9,432 s on 16 vCPUs (Intel Xeon).", "anneals by molecular dynamics, and relaxations with a learned potential, and not DFT (152 atoms): 56 s on one shared H100.", "relaxations with a learned potential, and not DFT (152 atoms): 1 s on one shared H100.", "rev-vdW-DF2 relaxation of a slab in our DFT code, 4 runs (152 atoms): 347 to 2,165 s each on 16 vCPUs (AMD EPYC, Intel Xeon).", "rev-vdW-DF2 single point on a slab in our DFT code, with a search for lower electronic states, 4 runs (152 to 167 atoms): 69 to 632 s each on 16 vCPUs (AMD EPYC).", "a search for a fragment's poses with the learned potential PET-MAD (135 atoms): 3,996 s on 16 vCPUs (Intel Xeon).", "a search for a step's saddles with the learned potential PET-MAD, 2 runs (135 to 167 atoms): 2,616 to 2,915 s each on 16 vCPUs (AMD EPYC, Intel Xeon).", "a search for a fragment's poses among spectators with the learned potential PET-MAD (167 atoms): 2,442 s on 16 vCPUs (AMD EPYC).", "rev-vdW-DF2 search for a saddle and its ends in our DFT code, with the learned potential PET-MAD choosing the steps (167 atoms): 3,329 s on 16 vCPUs (Intel Xeon).", "r²SCAN+rVV10 single point on a slab in our DFT code, with a search for lower electronic states, 2 runs (152 to 167 atoms): 254 to 386 s each on 16 vCPUs (AMD EPYC, Intel Xeon).", "optB88-vdW single point on a slab in our DFT code, with a search for lower electronic states, 2 runs (152 to 167 atoms): 97 to 209 s each on 16 vCPUs (AMD EPYC, Intel Xeon).", "RPBE single point on a slab in our DFT code, with a search for lower electronic states, 2 runs (152 to 167 atoms): 67 to 87 s each on 16 vCPUs (AMD EPYC, Intel Xeon).", "rev-vdW-DF2 force constants of an adsorbate by finite differences in our DFT code, 3 runs (167 atoms): 1,441 to 2,768 s each on 16 vCPUs (AMD EPYC, Intel Xeon)."]}